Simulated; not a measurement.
{"formula": "Rh2O3", "space_group": "Pbcn", "property": "point defect", "of": {"defect": "interstitial Li"}, "method": {"name": "DD-RSH-CAM supercell at one k-point, with the atoms held where r²SCAN left them after a search in PBEsol, and corrected for its size", "program": "VASP 6.6.1, with our DFT code for the band gap and the permittivities, and pydefect 0.10.1 for the correction"}, "notes": ["Charges from +1 to −1 were calculated, in a supercell of 80 atoms whose images lie 10.4 Å apart. There, at one mean-value k-point, away from Γ, VASP relaxed nine defect structures with PBEsol, and then, with r²SCAN, the best at each charge that the defect held. A relaxation stops, often at its first step in the second functional, once it is predicted to gain under 4 meV more in the first or 8 meV in the second, and that gain is counted. One that runs out of steps may have up to 50 meV left. The size correction (after Kumagai and Oba) uses a static permittivity of 15.7 to 18.1 by axis.", "Only its likeliest places were calculated, so a lower one may have been missed. Only the nearest neighbours are listed, so longer bonds may be left out.", "The remaining notes are on the crystal's structure and ground state.", "The measured crystal that matches it was made under high pressure, and may be only metastable at normal pressure."], "caution": "Some of these results are doubtful; see the notes after them.", "structure": {"cell": {"a": 7.265, "b": 5.183, "c": 5.389}, "sites": [["Rh", "8d", 0.1063, 0.2497, 0.0308], ["O", "4c", 0, 0.5511, 0.25], ["O", "8d", 0.1512, 0.1062, 0.3872]], "relaxed_in": "r²SCAN", "starting_structure": "a measured one from the Crystallography Open Database"}, "values": {"host_band_gap_eV": 2.55, "stable_charges": [1, 0], "transition_levels": [{"charges": "+1/0", "above_valence_band_eV": null, "below_conduction_band_eV": null}]}, "ground_state": {"method": "r²SCAN", "program": "our DFT code", "energy_above_hull_meV_per_atom": 0, "magnetic_order": "none"}, "notes_on_the_results": {"notes": ["VASP then ran DD-RSH-CAM on two of the defect's structures and on the perfect cell, with the atoms held. Those are the states that were stable in r²SCAN or might become so, and the hybrid hasn't tested any other charge. The valence-band top is the perfect cell's highest level, moved by r²SCAN's step from its k-point to the true top, and the gap of 2.5 eV is DD-RSH-CAM's by our DFT code. DD-RSH-CAM's share of exact exchange falls from 100% at short range to 7% at long range, which is the inverse of the crystal's electronic permittivity, and is half way between at 0.3 Å. Where a band edge is made of d levels whose shell isn't full, DD-RSH-CAM's gap can be far too wide: by 1 to 3 eV in the monoxides from MnO to NiO (Liu et al., 2020, J. Phys.: Condens. Matter 32, 015502). In our tests it is 0.7 eV too wide in TiO₂, whose shell is empty, and in LiCoO₂, whose cobalt has no moment, it is 6.5 eV where HSE06 gives 4.2.", "A carrier that is widely spread in r²SCAN isn't shown to be localised in the hybrid. In so small a cell its exchange with itself and the size correction then make its level too deep, so that isn't settled.", "As the Fermi level rises through the gap, the defect's charge goes from +1 to 0. (+1/0) isn't settled, and came out 2.25 eV above the valence-band top and 0.30 eV below the conduction-band bottom. No negative state was found to be stable in the gap.", "Counting from the valence-band top, the study from r²SCAN's energies, in HSE06's gap of 2.5 eV, has (+1/0) shallow, about 0.062 eV from the conduction-band bottom by a hydrogen-like model.", "At a charge of +1, it has 4 O at 1.76 to 2.12 Å and 2 Rh at 2.10 to 2.13 Å. At a charge of 0, with one unpaired electron and 34% of the atoms' spin on one Rh, it has 4 O at 1.76 to 2.13 Å and 2 Rh at 2.09 to 2.14 Å.", "At a charge of 0, DD-RSH-CAM leaves a force of 0.8 eV/Å, net of any in the perfect cell, on an atom, so that state might gain up to some tenths of an eV by relaxing.", "The remaining notes are on the crystal's structure and ground state.", "In our tests on compounds of Rh, Ir, Pd, Pt or Au with oxygen or a halogen, so narrow a gap in r²SCAN was typically 45 to 65% narrower than HSE06's, which may itself be too wide."], "on_the_method": {"known_error": "This sort of defect wasn't checked systematically, but donors' levels deeper than 0.1 eV were 0.4 eV from measured ones on average, and anion vacancies' 0.2 eV."}}, "run_times": {"this_property": ["Our DFT code, r²SCAN DFPT permittivity and Born charges with their ground state (20 atoms, 120 k-points, further k-points of its own for the field's response): 22 s on 16 vCPUs (AMD EPYC).", "Our DFT code, RPA@r²SCAN dielectric matrix at one q-point with its ground state (20 atoms, 4 k-points, 847 empty bands, 150 eV screening cutoff): 30 s on 16 vCPUs (AMD EPYC).", "Our DFT code, DD-RSH-CAM single point (20 atoms, 90 k-points): 87 s on 16 vCPUs (AMD EPYC).", "Our DFT code, DD-RSH-CAM's screened stand-in single point with band energies (20 atoms, 90 k-points, bands at 4 k-points): 3.4 min on 16 vCPUs (AMD EPYC).", "Our DFT code, r²SCAN single point (20 atoms, 54 k-points): 7 s on 4 vCPUs (AMD EPYC).", "Our DFT code, HSE06 single point with band energies (20 atoms, 90 k-points, bands at 4 k-points): 3.0 min on 16 vCPUs (AMD EPYC).", "Our DFT code, r²SCAN single point with band energies (20 atoms, 96 k-points, bands at 4 k-points): 13 s on 4 vCPUs (AMD EPYC).", "Our DFT code, r²SCAN DFPT Γ-point phonons, permittivity and Born charges with their ground state (20 atoms, 120 k-points, further k-points of its own for the field's response): 73 s on 16 vCPUs (AMD EPYC).", "pydefect, finite-size charge corrections, 10 runs: 2 to 3 s each on 4 vCPUs (AMD EPYC), summing to 21 s.", "Its runs, timed or not, include those on the perfect crystal, and the semilocal search for the defect's structures."]}}